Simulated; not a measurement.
{"formula": "Rh4SnGe3", "space_group": "Pm", "property": "Mössbauer parameters", "of": {"nucleus": "119Sn"}, "method": {"name": "r²SCAN", "program": "dft", "known_error": "In our tests its isomer shifts missed 27 measured ones by 0.12 mm/s on average, and its splittings were typically a quarter off, and too large for tin(II)."}, "notes": ["The parameters are for atoms at rest. Velocities are for the γ ray of 23.87 keV. The splitting has the sign of eQVzz, for the excited level's tabulated quadrupole moment Q of −132 mb (Stone, IAEA, INDC(NDS)-0833, 2021).", "The isomer shift is against CaSnO₃ or SnO₂, from the density at the nucleus by a straight line that is fitted to the measured shifts of 27 sites. How well it ranks similar crystals hasn't been tested.", "Spin–orbit coupling is left out, which can move the gradients at and beside Sn. In our tests it moved some heavy elements' by next to nothing, and Bi's in Bi₂Se₃ by over half."], "structure": {"cell": {"a": 5.709, "b": 3.486, "c": 6.467, "beta": 90.37}, "sites": [["Rh", "1a", 0, 0, 0], ["Rh", "1a", 0.4901, 0, 0.0752], ["Rh", "1b", 0.0102, 0.5, 0.6121], ["Rh", "1b", 0.4918, 0.5, 0.5133], ["Sn", "1a", 0.8049, 0, 0.3705], ["Ge", "1a", 0.3029, 0, 0.7249], ["Ge", "1b", 0.2027, 0.5, 0.2228], ["Ge", "1b", 0.6991, 0.5, 0.8727]], "relaxed_in": "r²SCAN", "starting_structure": "a calculated one from the Open Quantum Materials Database"}, "values": {"sites": {"Sn": {"isomer_shift_mm_per_s": 1.72, "quadrupole_splitting_mm_per_s": 0.93, "Vzz_1e21_V_per_m2": -11.1, "asymmetry": 0.28, "Vzz_axis": "at 21° to its shortest bond (to Rh)"}}}, "ground_state": {"method": "r²SCAN", "program": "dft", "energy_above_hull_meV_per_atom": 46, "magnetic_order": "none"}, "notes_on_the_results": {"notes": ["By Löwdin's projections, Sn's valence shell holds 1.35 s and 2.53 p electrons, of which the p orbital along the axis of Vzz holds 0.91 electrons, and the two across it 0.81 each on average. These counts move charge from anions to cations, so they compare only between sites with like neighbours, and to about 0.03 electron. In our tests an imbalance of under 0.2 electron followed the gradient poorly. In a few test crystals an s electron was worth about +3.6 mm/s of shift, and a p electron −0.4."]}, "run_times": {"this_property": ["r²SCAN single point with electric field gradients, 2 runs (8 atoms): 33 s (1,430 k-points) and 65 s (3,060 k-points) on 16 vCPUs (AMD EPYC).", "r²SCAN single point (8 atoms, 672 k-points): 26 s on 16 vCPUs (AMD EPYC).", "Together these used 33 vCPU-minutes."]}}